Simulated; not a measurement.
{"formula": "MgSb2F12", "space_group": "P-1", "property": "barrier to an ion's migration", "of": {"ion": "F", "charge": -1, "mechanism": "vacancy", "path": "the easiest that leads in all three directions"}, "method": {"name": "r²SCAN+rVV10 in a supercell, on paths from nudged elastic bands in the learned potential PET-MAD", "program": "The DFT code, with UPET 0.3.1 and ASE 3.30 for the paths", "known_error": "For halide vacancies in seven simple salts in our tests, plain r²SCAN missed measured barriers by about 0.15 eV on average, and made the fluorides' too low."}, "notes": ["The barrier is the least energy, above the lowest form of one isolated vacancy, at which the hops that were found join into one network in three directions. The energy to make the vacancy, its binding to other defects, and zero-point motion are left out.", "The supercell has 60 atoms and repeats every 9.8 Å, with the crystal's lattice held. The vacancy is made by removing F⁻, against a uniform background charge, so no polaron goes with it.", "The potential's own figures come from structures that the learned potential PET-MAD relaxed and DFT didn't. The potential was trained on r²SCAN, and has no notion of charge.", "An element's sites are numbered in the order in which the structure lists them.", "The search follows a limited number of forms and hops, and can miss a lower path.", "Fixed settings of the search for hops, unless a run says otherwise: BFGS relaxes the defect's forms to 0.015 eV/Å or for 150 steps, whichever comes first. Each hop is first relaxed halfway along, in up to 5 of the roomiest ways past the atoms in between. Only hops that may bear on a barrier, and a few more, get a band, by one of those ways. Another way gets one only if its middle lies below that band's top, so a lower way can be missed. A band starts with 5 to 9 images between its ends, and has springs of 1 eV/Å² and the improved tangent. FIRE moves it to 0.3 eV/Å or for 25 steps, and then, with its top image climbing and looser limits for the others, to 0.04 eV/Å or for 80 steps. A band that passes a resting place is split there. A top image that hasn't settled is then moved on its own, by BFGS. A hop is given up if its ends relax to other places, if over 0.12 eV/Å is left on its top image, or if an atom jumps over 2.2 Å between images. In a larger cell BFGS relaxes each form and saddle to 0.01 eV/Å or for 110 steps, with a saddle kept from moving along its unstable mode, or along its band if none is found. It counts as lost there if its fastest atom's distance to one of its 4 nearest neighbours changes by over 0.3 Å. Any band still running 120 minutes into the search is stopped, and so is any relaxation at 180 minutes.", "Fixed settings of the denser bands in PET-MAD: up to 12 hops that still have no saddle, and may decide the easiest path or the barrier that was asked for, get such bands from two starts, and keep the lower. Those have 7 to 35 images between their ends, whatever number the run has set, and springs of 5 eV/Å². FIRE moves them whole for up to 250 steps, and only then do their top images climb, by BFGS. They are given up 220 minutes into the search, and in this potential the search's other two limits on time are 180 minutes longer than usual.", "Fixed settings of DFT's correction of a hop: it takes up to 10 quasi-Newton steps, which start from the potential's force constants and move no atom over 0.2 Å. They end once the next is predicted to change the energy by under 0.02 eV, or 0.06 after the last that is allowed, and that change is added. A saddle whose first forces reach 0.15 eV/Å (rms) is also tested by a step off it, if any step is left.", "The values leave out spin–orbit coupling.", "The remaining notes are on the crystal's structure and ground state.", "The gap of a halide in r²SCAN+rVV10 is typically 25 to 35% too narrow, by our tests."], "caution": "Some of these results are doubtful; see the notes after them.", "values": {"barrier_in_all_three_directions_eV": 0.78, "hops_calculated_in_DFT": [{"between": "F5 and F6", "length_Å": 2.82, "saddle_above_the_lowest_form_eV": 0.76}, {"between": "F4 and F4", "length_Å": 2.95, "saddle_above_the_lowest_form_eV": 0.78}, {"between": "F2 and F4", "atoms_move_by_Å": [2.76, 2.72], "saddle_above_the_lowest_form_eV": 0.91}, {"between": "F6 and F2", "length_Å": 2.84, "saddle_above_the_lowest_form_eV": 0.92}], "energy_above_the_lowest_form_eV": {"F5": 0.0, "F6": 0.05, "F2": 0.2, "F4": 0.27, "F3": 0.4}, "neighbours_of_the_moving_ion": {"at_the_limiting_saddle": "2 Sb at 2.10 to 2.14 Å and 2 Mg at 2.75 to 3.16 Å", "nearest_other_atom_there": "F at 2.44 Å", "nearest_Sb_there_had_they_not_moved": "2.48 to 2.58 Å", "nearest_Sb_when_it_is_on_its_lattice_site": "1 at 1.96 Å"}, "by_the_learned_potential_alone": {"barrier_in_all_three_directions_without_size_correction_eV": 0.77, "energies_along_the_limiting_hop_without_size_correction_eV": [0.19, 0.2, 0.71, 0.77, 0.45, 0.25, 0.2], "limiting_hop_bows_by_Å": 0.2}}, "structure": {"cell": {"a": 4.933, "b": 5.337, "c": 8.507, "alpha": 74.33, "beta": 89.59, "gamma": 63}, "sites": [["Mg", "1a", 0, 0, 0], ["Sb", "2i", 0.2654, 0.5104, 0.7337], ["F", "2i", 0.0092, 0.7339, 0.8724], ["F", "2i", 0.0345, 0.2604, 0.4468], ["F", "2i", 0.0737, 0.26, 0.807], ["F", "2i", 0.4502, 0.7464, 0.0636], ["F", "2i", 0.4575, 0.7456, 0.7112], ["F", "2i", 0.4617, 0.7467, 0.3708]], "relaxed_in": "r²SCAN+rVV10", "starting_structure": "a guess, made by putting other elements into another crystal's structure, and relaxing or resizing it with learned potentials"}, "ground_state": {"method": "r²SCAN+rVV10", "program": "dft", "energy_above_hull_meV_per_atom": 0, "magnetic_order": "none"}, "notes_on_the_results": {"notes": ["As the potential relaxes it in this supercell, without DFT, the vacancy is lowest at F5. It is 0.03 eV higher at F6, 0.15 eV higher at F2, 0.19 eV higher at F4 and 0.33 eV higher at F3. A plain vacancy at F1 isn't stable.", "For 2 of the other forms, DFT's energy is that of a structure which the potential relaxed and DFT didn't, since DFT's forces on it were already small. The path also needs 5 other kinds of hop, with lower saddles, which this calculation left to the potential.", "The barrier isn't corrected for the strain between the defect and its periodic copies, which is often worth 0.1 eV. The potential's correction, from a cell of 300 atoms (14.7 Å), wasn't applied, since its energies shift there against each other by up to 0.18 eV, which for an anion's vacancy may come from a change of its charge in the potential, and not from strain. With the larger cell's energies, the potential's own barrier would go from 0.77 to 0.69 eV. No elastic band was run there, and its forms and saddles were only relaxed again, so one of them may have turned into another. By a sum over point charges, the charge's interaction with its copies makes the barrier too high by about 0.6 eV divided by the static permittivity, which wasn't calculated.", "On the potential's vacancy and saddle, r²SCAN+rVV10 found forces of 0.11 eV/Å (rms). Relaxing them in r²SCAN+rVV10 moved atoms by up to 0.09 Å. That took 1 step for the vacancy and 1 step for the saddle.", "Of 40 candidate hops, the potential has a finished band for 32. With no correction for the cell's size, it has the limiting hop's top at 0.77 eV. The lowest hops that this calculation left to the potential are one from F6 to F4, of 2.61 Å along c, with its top at 0.21 eV; one from F5 to F6, of 2.75 Å, at 0.21 eV; one from F6 to F2, of 2.76 Å, at 0.22 eV. Those with no finished band include one from F6 to F3, of 3.07 Å, whose roughly relaxed middle lies at 0.83 eV (though its saddle is probably over 0.91).", "The easiest path, which crosses the crystal along a, takes 0.57 eV, by a calculation that rests partly on structures which only the potential relaxed.", "To the potential this lattice is squeezed, with a mean pressure of 1.1 GPa, which can shift its own values.", "In the supercell the potential has 0.55 eV for the saddle that limits its own easiest path, and on the same structures, with no atom moved, a second potential, PET-OMat, has 0.52 eV."]}, "run_times": {"this_property": ["The learned potential PET-MAD, relaxations and nudged elastic bands for a vacancy's hops, then single points of the smaller cell in PET-OMat (59 atoms, at least 32 paths, minima and saddles relaxed again with 299 atoms): 2.1 h on 16 vCPUs (Intel Xeon).", "The learned potential PET-MAD, finite-difference Hessian to precondition DFT's steps, 9 runs (59 atoms): 42 to 71 s each on 4 vCPUs (AMD EPYC), summing to 8.5 min.", "r²SCAN+rVV10 single point, 21 runs (59 atoms, 1 k-point, charged cell): 11 to 21 s each on 4 vCPUs, summing to 5.1 min.", "Together these used 34 vCPU-hours."]}}